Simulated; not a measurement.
{"formula": "Sc8Te3", "space_group": "C2/m", "property": "Bader charges", "method": {"name": "r²SCAN, with Bader's analysis of an all-electron density by linearised augmented plane waves (LAPW), on the structure that was relaxed by PAW", "program": "The DFT code, after a first analysis in the DFT code", "known_error": "LAPW is used since a first analysis by PAW showed a very flat density between the atoms. There a small change of the density can create, remove or multiply the electrons outside the atoms, and the DFT code warns that even a small error or strain can change an atom's charge by over 1 e. We give no figure for LAPW's own error, and these values are for one functional, one volume and one k-mesh, and for its default basis. A larger basis can still change or remove a faint maximum."}, "notes": ["Sites are numbered by element in the order of the structure's list, and are given only where an element's atoms differ by 0.05 e or more.", "A Bader charge is not an oxidation state: in a salt it's usually smaller, and in an alloy it also counts how the atoms share the space.", "Our own script averages the atoms' charges, and gives any maximum of the density on a bond between two like atoms of a non-metal or metalloid to those atoms.", "Electrons between the atoms, as in an electride, count as an atom's unless the density has a maximum there.", "The values leave out spin–orbit coupling."], "caution": "The crystal's structure or ground state is in some doubt; see the notes after the results.", "structure": {"cell": {"a": 29.044, "b": 3.86, "c": 22.417, "beta": 122.62}, "sites": [["Sc", "4i", 0.0073, 0, 0.4124], ["Sc", "4i", 0.0116, 0, 0.932], ["Sc", "4i", 0.0619, 0, 0.7846], ["Sc", "4i", 0.1509, 0, 0.69], ["Sc", "4i", 0.1676, 0, 0.348], ["Sc", "4i", 0.2017, 0, 0.9709], ["Sc", "4i", 0.2392, 0, 0.5424], ["Sc", "4i", 0.2773, 0, 0.8972], ["Sc", "4i", 0.288, 0, 0.3668], ["Sc", "4i", 0.3023, 0, 0.7453], ["Sc", "4i", 0.3282, 0, 0.1545], ["Sc", "4i", 0.3664, 0, 0.5627], ["Sc", "4i", 0.4077, 0, 0.0888], ["Sc", "4i", 0.426, 0, 0.9312], ["Sc", "4i", 0.4373, 0, 0.4466], ["Sc", "4i", 0.4602, 0, 0.785], ["Te", "4i", 0.0562, 0, 0.3267], ["Te", "4i", 0.1048, 0, 0.1868], ["Te", "4i", 0.1303, 0, 0.5377], ["Te", "4i", 0.1308, 0, 0.0301], ["Te", "4i", 0.2595, 0, 0.2207], ["Te", "4i", 0.4251, 0, 0.3069]], "relaxed_in": "r²SCAN", "starting_structure": "a calculated one from the Materials Project"}, "values": {"mean_charges_e": {"Sc": 0.69, "Te": -1.8}, "charges_of_unlike_sites_e": {"Sc1": 1.01, "Sc2": 0.58, "Sc3": 0.75, "Sc4": 1.25, "Sc5": 0.76, "Sc6": 0.55, "Sc7": 0.49, "Sc8": 0.5, "Sc9": 0.55, "Sc10": 0.85, "Sc11": 0.68, "Sc12": 0.63, "Sc13": -0.04, "Sc14": 1.03, "Sc15": 0.53, "Sc16": 0.92, "Te1": -1.63, "Te2": -1.8, "Te3": -1.91, "Te4": -1.82, "Te5": -1.82, "Te6": -1.81}, "mean_basin_volumes_Å3": {"Sc": 19.1, "Te": 36.9}, "electrons_outside_the_atoms_per_formula_unit": 0.12}, "ground_state": {"method": "r²SCAN", "program": "dft", "energy_above_hull_meV_per_atom": 0, "magnetic_order": "ferrimagnetic", "kind_of_order_is_decided_in_this_method": false}, "notes_on_the_results": {"notes": ["The density has maxima away from the nuclei, whose 0.12 electrons per formula unit belong to no atom.", "Those maxima are faint: on the way to a nearby nucleus the density falls by at most 0.047%. The charges of a formula unit's atoms add up to the electrons outside the atoms, and so depend on them too.", "Without the faint maxima, the charge of one of Sc's sites would be about 0.12 e lower, by a rough estimate that shares each maximum equally among its nearest atoms.", "A run by PAW on the same build, with a cutoff of 700 eV, has 0.12 electrons per formula unit outside the atoms, and the same charges within 0.02 e.", "The LAPW run was spin-polarised, and its cell of 44 atoms ended with an absolute magnetisation of 4.07 μB, for the first analysis's 3.93. Its warning lost_moment compares with the moments that it began with.", "The remaining notes are on the crystal's structure and ground state.", "The magnetic order is undecided, since the lowest states are too close to rank with confidence. DFT often gives a metal weak moments that the real one lacks, so this one's may not be real."]}, "run_times": {"this_property": ["r²SCAN single point with Bader charges (44 atoms, 90 k-points, spin-polarised): 12 min on 16 vCPUs (AMD EPYC).", "r²SCAN all-electron LAPW single point with Bader charges (44 atoms, 90 k-points, spin-polarised): 22 min on 16 vCPUs (Intel Xeon).", "r²SCAN single point with Bader charges (44 atoms, 90 k-points, spin-polarised, 700 eV cutoff): 13 min on 16 vCPUs (Intel Xeon).", "Together these used 13 vCPU-hours."]}}